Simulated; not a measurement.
{"formula": "Na3Pm2BiTe6", "space_group": "C2/m", "property": "refractive index and optical absorption", "method": {"name": "r²SCAN+rVV10 by independent particles, moved to HSE06's gap, without excitons, local fields, phonons or spin–orbit coupling", "program": "Our DFT code (and our DFT code for the ground state's spin–orbit coupling)", "known_error": "We have no test with 4f electrons held in the core, and in our tests on 54 other crystals with direct gaps over 1.2 eV, it missed the refractive index measured below the gap by 3% on average."}, "notes": ["If p, d or f levels of Bi and Te form a band edge, spin–orbit coupling mixes them, which can brighten a weak or forbidden transition, though not one that parity forbids, and can shrink the spread between polarisations. The 4f electrons of Pm are held in the core, so every transition from or to them is missing, and the real crystal can absorb light below these onsets.", "The onsets share the error of HSE06's gap. In our tests on 56 compounds of Tl, Pb or Bi, HSE06 without spin–orbit coupling missed the measured gap by 0.5 eV on average, and was usually too wide.", "Coordinates of k are in the reciprocal axes of the conventional cell.", "The remaining notes are on the crystal's structure and ground state.", "Pm is calculated as trivalent, with its 4f electrons held in the core, so their moment and levels are left out. Its PAW file is pslibrary's, regenerated with an added f projector that was set by agreement with VASP.", "Without spin–orbit coupling, the gap in r²SCAN+rVV10 of a compound of Pb, Bi or Po can be far wider than the real one, as it is in PbTe and Bi₂Te₃.", "With spin–orbit coupling a gap in r²SCAN+rVV10 is usually too narrow, so it needn't be nearer the real one than the gap without."], "structure": {"cell": {"a": 7.774, "b": 13.459, "c": 7.875, "beta": 109.16}, "sites": [["Na", "2a", 0, 0, 0], ["Na", "4g", 0, 0.336, 0], ["Pm", "4h", 0, 0.167, 0.5], ["Bi", "2d", 0, 0.5, 0.5], ["Te", "4i", 0.2483, 0, 0.7397], ["Te", "8j", 0.2462, 0.3344, 0.7416]], "relaxed_in": "r²SCAN+rVV10", "starting_structure": "a calculated one from the Alexandria database"}, "values": {"refractive_index_at_long_wavelengths": 2.88, "electronic_permittivity": 8.27, "refractive_index_at_589_nm": 3.34, "refractive_index_at_589_nm_by_polarisation": {"perpendicular to the ab plane": 3.11, "along b": 3.45, "along a": 3.46}, "birefringence_at_long_wavelengths": 0.195, "birefringence_at_589_nm": 0.352, "abbe_number": null, "onset_of_direct_absorption_at_1_per_μm_eV": 2.72, "onset_above_band_gap_eV": 0.35, "onset_of_direct_absorption_at_10_per_μm_eV": 2.81, "direct_absorption_at_589_nm_per_μm": 0, "efficiency_of_an_ideal_solar_cell_0.5_μm_thick_by_direct_absorption_percent": 7.4}, "ground_state": {"method": "r²SCAN+rVV10", "program": "Our DFT code, and our DFT code for spin–orbit coupling", "energy_above_hull_meV_per_atom": 6, "magnetic_order_without_4f_moments": "none"}, "notes_on_the_results": {"notes": ["Every transition is moved up by 0.34 eV, which makes the least direct gap 2.53 eV, as in HSE06. The band gap in HSE06 is 2.38 eV, and without phonons nothing is absorbed between the two.", "The transition across r²SCAN+rVV10's least direct gap, at the zone-boundary point k = (0, 1, 0), is forbidden or nearly so: its Kane energy 2|p|²/m is under 0.01 eV. The first transition at that point whose mean Kane energy is 1 eV or more lies 0.45 eV higher.", "Some polarisation reaches 1 per μm at 2.71 eV, and at 2.79 eV all of them do, a spread of 0.09 eV. The first polarisation lies along b and the last nearly perpendicular to the ab plane, 90° apart.", "Up to 10 eV, the mean ε₂, smoothed by 0.1 eV, has a peak of 19 at 3.4 eV.", "The mean index rises by 0.5824 from 656 to 486 nm, for an Abbe number of 4.0, which doesn't count, since the crystal absorbs at or near those wavelengths.", "The mean indices, the absorption, its onsets and the efficiency are from n and k averaged over the three principal polarisations, whose permittivities are the eigenvalues of the complex tensor. The electronic permittivity is the mean of those eigenvalues in the static limit, and so needn't be the mean index squared.", "Sunlight (AM1.5G) offers 7.8 mA/cm² above the band gap of 2.38 eV, of which a film 500 nm thick on a mirror, with no reflection at its front, absorbs 3.9 by direct transitions. With only the radiative loss of a perfect absorber with that gap, a film's efficiency would be 7.4%.", "Spin–orbit coupling, which is left out, narrows the least direct gap by an estimated 0.69 eV, and may move the onsets by as much. The absorption at 589 nm could then be much stronger. A solar cell's efficiency could be far from this one. That estimate is from r²SCAN's gaps with and without the coupling, in our DFT code.", "The remaining notes are on the crystal's structure and ground state.", "The earlier builds can't add it with PAW files that hold 4f electrons in the core. The two runs' gaps are 1.45 eV with the coupling and 2.02 eV without it, and the gap that is given adds that change to the ground state's own."]}, "run_times": {"this_property": ["Our DFT code, HSE06 single point with band energies (12 atoms, 3×3×3 k-mesh, bands at 9 k-points): 4.0 min on 16 vCPUs (Intel Xeon).", "Our DFT code, r²SCAN+rVV10 single point with independent-particle optics (12 atoms, 45 k-points, 158 bands, k·p interpolation between the k-points): 2.5 min on 4 vCPUs (Intel Xeon).", "Our DFT code, r²SCAN+rVV10 single point with independent-particle optics (12 atoms, 45 k-points, 1 k-point for the optics, 34 empty bands): 64 s on 4 vCPUs (Intel Xeon).", "Together these used 77 vCPU-minutes."]}}